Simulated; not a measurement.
{"formula": "CaCo4Ga8", "space_group": "I4/mmm", "property": "magnetic ground state among collinear orders", "method": {"name": "r²SCAN", "program": "dft", "known_error": "On metals of V to Ni other than oxides and halides in our tests, it told rightly whether a magnet has a net moment or is an antiferromagnet in 82 of 96, made strong magnets' net moments 14% too large on average, and gave moments to 13 of 22 that have no magnetic order. Its competing phases and elements may have used any of our builds. Put on one zero, their energies agreed within 0.13 meV per atom in nine of ten, but about one magnetic run in fifty ended in another state."}, "notes": ["The moments are spins alone, and a site's is that within a sphere whose radius is about 0.4 of its atom's shortest bond.", "r²SCAN puts the magnetic metals Cr, Fe and Co too low in energy beside many of their compounds, so one that has been made can seem unstable, most of all where that element is among its competing phases.", "Plain r²SCAN's moments in the antiferromagnetic metals that we tested were about right where the measured ones are large, but 1 to 2 μB too high where those are about 2 μB or less. Plain r²SCAN also gives moments, small or large, to many metals that have no magnetic order."], "caution": "Some of these results are doubtful; see the notes after them.", "values": {"magnetic_order": "antiferromagnetic", "kind_of_order_is_decided_in_this_method": true, "net_moment_μB_per_formula_unit": 0.0, "site_moments_μB": {"Co": [1.15, -1.15]}, "list_of_orders": [{"order": "parallel spins", "energy_meV_per_magnetic_atom": 0}, {"order": "spins opposed in none of the Co–Co pairs at 2.51 Å and half at 4.31 Å", "energy_meV_per_magnetic_atom": 0.2}, {"order": "spins opposed in none of the Co–Co pairs at 2.51 Å and all at 4.31 Å", "energy_meV_per_magnetic_atom": 9.7}, {"order": "the ground state's order (spins opposed in all of the Co–Co pairs at 2.51 Å and all at 4.31 Å)", "energy_meV_per_magnetic_atom": 16.1}]}, "structure": {"cell": {"a": 8.492, "c": 5.171}, "sites": [["Ca", "2a", 0, 0, 0], ["Co", "8f", 0.25, 0.25, 0.25], ["Ga", "8i", 0.3391, 0, 0], ["Ga", "8j", 0.2668, 0.5, 0]], "relaxed_in": "r²SCAN", "starting_structure": "a calculated one from the Alexandria database"}, "ground_state": {"method": "r²SCAN", "program": "dft", "energy_above_hull_meV_per_atom": 49}, "notes_on_the_results": {"notes": ["By their coarse meshes of k-points, the list's energies can be several meV off.", "Spins are opposed in all of the Co–Co pairs at 2.59 Å. The spins form alternating (111) layers, 2.0 Å apart.", "This is the lowest state found from 11 collinear starts. The list's distances and energies, per Co, are from rougher runs with fewer k-points, on the structure relaxed from parallel spins. With the two compared states relaxed and with the full k-points, this state lies 23 meV per Co below parallel spins. The list leaves out further states, from +41 up.", "This order ends lower than in the list, after a relaxation that strains the crystal by up to 3.0% and shifts atoms by up to 0.06 Å."]}}